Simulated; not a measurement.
{"formula": "La2Pd3AuGe4", "space_group": "P-4m2", "property": "electric field gradients and quadrupole couplings", "method": {"name": "r²SCAN", "program": "our DFT code", "known_error": "These runs use's own PAW data, which differ from the ground state's."}, "notes": ["The gradients are for atoms at rest. Vzz is the tensor's principal value of largest size. A coupling is the size of eQVzz/h, for the isotope's tabulated quadrupole moment Q (Stone, IAEA, INDC(NDS)-0833, 2021). A site's number counts its element's sites in the structure's order.", "Spin–orbit coupling is left out, which can move the gradients at and beside Au. In our tests it moved some heavy elements' by next to nothing, and Bi's in Bi₂Se₃ by over half."], "structure": {"cell": {"a": 4.408, "c": 10.187}, "sites": [["La", "2g", 0, 0.5, 0.2537], ["Pd", "1a", 0, 0, 0], ["Pd", "2g", 0, 0.5, 0.6207], ["Au", "1b", 0.5, 0.5, 0], ["Ge", "1c", 0.5, 0.5, 0.5], ["Ge", "1d", 0, 0, 0.5], ["Ge", "2g", 0, 0.5, 0.8642]], "relaxed_in": "r²SCAN", "starting_structure": "a calculated one from the Alexandria database"}, "values": {"sites": {"La": {"Vzz_1e21_V_per_m2": 2.69, "asymmetry": 0.3, "isotope": "139La", "quadrupole_coupling_size_MHz": 13.4, "highest_NQR_line_MHz": 2.84}, "Pd1": {"Vzz_1e21_V_per_m2": null}, "Pd2": {"Vzz_1e21_V_per_m2": -0.39, "asymmetry": 0.18, "isotope": "105Pd", "quadrupole_coupling_size_MHz": 6.22, "highest_NQR_line_MHz": 1.85}, "Au": {"Vzz_1e21_V_per_m2": -4.82, "asymmetry": 0.0, "Vzz_axis": "along c", "isotope": "197Au", "quadrupole_coupling_size_MHz": 63.8, "highest_NQR_line_MHz": 31.9}, "Ge1": {"Vzz_1e21_V_per_m2": -9.53, "asymmetry": 0.0, "isotope": "73Ge", "quadrupole_coupling_size_MHz": 45.1, "highest_NQR_line_MHz": 7.52}, "Ge2": {"Vzz_1e21_V_per_m2": -9.19, "asymmetry": 0.0, "isotope": "73Ge", "quadrupole_coupling_size_MHz": 43.5, "highest_NQR_line_MHz": 7.26}, "Ge3": {"Vzz_1e21_V_per_m2": -1.74, "asymmetry": 0.05, "isotope": "73Ge", "quadrupole_coupling_size_MHz": 8.25, "highest_NQR_line_MHz": 1.37}}}, "ground_state": {"method": "r²SCAN", "program": "our DFT code", "energy_above_hull_meV_per_atom": 3, "magnetic_order": "none"}, "notes_on_the_results": {"notes": ["In 10²¹ V/m², Vzz comes out as +0.14 (asymmetry 0.00) at Pd1. That isn't given as a value, since it changes much with the k-points.", "By Löwdin's projections in our DFT code, Au's d orbitals hold 9.56 electrons, and dxy + dx²−y² − (dxz + dyz)/2 − dz² is +0.02, with z along the axis of Vzz. These counts move charge from anions to cations, so they compare only between sites with like neighbours, and to about 0.03 electron. A positive imbalance makes Vzz more positive, but uneven p orbitals, which aren't counted, often outweigh it.", "The gradient at Pd2 is what is left of large parts that cancel. In our repeats of gradients over 0.3 × 10²¹ V/m² that passed our other checks, our DFT code's and VASP's sizes differed by over a quarter at 3 of 36 sites of Pd.", "The gradient at Au is less sure than the known error says. Those of linear gold(I) were 11 to 38% too small, and those of square-planar gold(III) up to 1.9 mm/s off, most of all where the measured one is near zero.", "At La, Pd2, Ge1, Ge2 and Ge3, a coarser mesh of k-points may change the gradient by up to a quarter, or by 0.04 × 10²¹ V/m² where it is small."]}, "run_times": {"this_property": ["Our DFT code, r²SCAN single point with electric field gradients (10 atoms, 1,960 k-points): 3.2 min on 4 vCPUs (Intel Xeon).", "Our DFT code, r²SCAN single point with electric field gradients on a coarser k-mesh as a check (10 atoms, 968 k-points): 46 s on 4 vCPUs (Intel Xeon).", "Our DFT code, r²SCAN single point (10 atoms, 432 k-points): 45 s on 4 vCPUs (AMD EPYC).", "Together these used 19 vCPU-minutes."]}}